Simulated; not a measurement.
{"formula": "AlSb", "space_group": "P6_3mc", "property": "point defect", "of": {"defect": "Sb on Al's site"}, "method": {"name": "r²SCAN+rVV10 supercell at one k-point, searched from several starting structures in PBEsol, corrected for its size, and set against HSE06's band edges", "program": "VASP 6.6.1, with our DFT code for the band edges and the permittivity, and pydefect 0.10.1 for the correction"}, "notes": ["Charges from +2 to −4 were calculated, in a supercell of 48 atoms whose images lie 11.2 Å apart. There, at one mean-value k-point, away from Γ, VASP relaxed 27 defect structures with PBEsol, and then, with r²SCAN+rVV10, the best at each charge that the defect held. A relaxation stops, often at its first step in the second functional, once it is predicted to gain under 4 meV more in the first or 8 meV in the second, and that gain is counted. One that runs out of steps may have up to 50 meV left. The size correction (after Kumagai and Oba) uses a static permittivity of 11.1 to 11.7 by axis.", "The remaining notes are on the crystal's structure and ground state.", "The gap in r²SCAN+rVV10 is typically 20 to 30% too narrow, by our tests.", "With spin–orbit coupling a gap in r²SCAN+rVV10 is usually too narrow, so it needn't be nearer the real one than the gap without."], "caution": "Some of these results are doubtful; see the notes after them.", "structure": {"cell": {"a": 4.339, "c": 7.156}, "sites": [["Al", "2b", "1/3", "2/3", 0], ["Sb", "2b", "1/3", "2/3", 0.3736]], "relaxed_in": "r²SCAN+rVV10", "starting_structure": "a calculated one from the Materials Project"}, "values": {"host_band_gap_eV": 1.64, "stable_charges": [2, 1, 0, -2], "further_charges_may_be_stable": true, "transition_levels": [{"charges": "+2/+1", "above_valence_band_eV": 0.3, "below_conduction_band_eV": 1.34}, {"charges": "+1/0", "above_valence_band_eV": 0.72, "below_conduction_band_eV": 0.92}, {"charges": "0/-2", "above_valence_band_eV": 1.49, "below_conduction_band_eV": 0.15}], "formation_energy_with_fermi_level_at_valence_band_top_eV": {"+2": 0.52, "+1": 0.82, "0": 1.54, "-1": 3.13, "-2": 4.52, "-3": 6.54, "-4": 8.53}, "formation_energy_with_fermi_level_in_mid_gap_eV": 1.54, "growth_for_these_energies": {"favours_the_defect": "most", "chemical_potentials_from_elements_at_0_K_eV": {"Sb": 0.0, "Al": -0.46}, "in_equilibrium_with": ["elemental Sb"]}, "opposite_growth": {"chemical_potentials_from_elements_at_0_K_eV": {"Sb": -0.46, "Al": 0.0}, "in_equilibrium_with": ["elemental Al"], "adds_to_formation_energy_eV": 0.92}, "unpaired_electrons": {"+2": 0, "+1": 1, "0": 0, "-2": 0}, "capture_of_a_carrier": {"charge_before": 1, "captures": "electron", "zero_phonon_line_eV": 0.92, "relaxation_energy_eV": 0.09, "mean_phonon_energy_meV": null, "huang_rhys_factor": null, "classical_barrier_to_nonradiative_capture_eV": null, "emission_peak_if_radiative_eV": 0.83, "emission_width_at_300_K_eV": 0.16}}, "ground_state": {"method": "r²SCAN+rVV10", "program": "our DFT code", "energy_above_hull_meV_per_atom": 7, "magnetic_order": "none"}, "notes_on_the_results": {"notes": ["Aligned by the mean electrostatic potential, HSE06's valence-band top lies 0.20 eV below r²SCAN+rVV10's, and its conduction-band bottom 0.05 eV above r²SCAN+rVV10's, whose gap is 1.39 eV with the supercell's settings. These values leave out spin–orbit coupling, which narrows the ground state's gap by 0.22 eV. Unless it is said below, a deep level stays put while those edges move, so its depth changes by that edge's shift.", "The level (0/−2) takes more than one electron at once, but there the charge −1 lies 0.10 eV higher, so near that a negative U isn't shown.", "At a charge of +2, it has 4 Sb at 2.84 Å, where Al had 4 Sb at 2.67 Å. At a charge of +1, with one unpaired electron and 79% of the atoms' spin on five Sb, it has 4 Sb at 2.88 Å, where Al had 4 Sb at 2.67 Å. At a charge of 0, it has 4 Sb at 2.93 Å, where Al had 4 Sb at 2.67 Å. At a charge of −2, it has 1 Al at 2.87 Å and 4 Sb at 2.89 to 3.49 Å, where Al had 4 Sb at 2.67 Å, and lies 1.2 Å off the site, and one Sb atom has moved 1.2 Å away from the defect's site.", "At a charge of −4 it or the atoms near it can rearrange, but the best such structure that was found misses being stable by 0.73 eV where it comes nearest: it has 2 Al at 2.68 to 2.77 Å and 2 Sb at 2.96 to 3.03 Å, where Al had 4 Sb at 2.67 Å (of which 2 Sb are now 3.52 to 3.70 Å away), and lies 1.7 Å off the site, and one Sb atom has moved 1.7 Å away from the defect's site, and two Sb have formed a bond of 3.33 Å.", "At a charge of +1 the defect can capture an electron from the conduction-band bottom, which frees 0.92 eV. The atoms then move, by 1.5 amu^½ Å in mass-weighted distance, and give 0.09 eV to phonons, so the emission peaks at 0.83 eV. They relax too little within the cell for the phonons' energy to be told from noise, but by a classical estimate the band is 0.16 eV wide at half its height at 300 K. As it came, that energy is 29 meV, for a Huang–Rhys factor of 3.2, which is only for information. The two states' parabolas cross 1.9 eV up, which is the classical barrier to capture without light. Any error in HSE06's gap passes into these energies. With so little relaxation the barrier can't be told from noise either. In our tests in GaN, this method's emission peaks were 0.15 to 0.9 eV too low.", "That near the conduction-band bottom, and at so high a charge, (0/−2) may not lie in the gap at all, given the error of the correction for the cell's size.", "The size correction reaches 1.6 eV, so the energy at a charge of −4 is less sure. Only the nearest neighbours are listed, so longer bonds may be left out.", "The remaining notes are on the crystal's structure and ground state.", "The crystal lies 7 meV per atom above another structure of this formula, a measured one (COD 9008832) in space group F-43m."], "on_the_method": {"known_error": "This sort of defect wasn't checked systematically, but donors' levels deeper than 0.1 eV were 0.4 eV from measured ones on average, and anion vacancies' 0.6 eV; formation energies were 0.5 eV off for Schottky and Frenkel pairs, nearly all in halides, and a like calculation of neutral oxygen vacancies was 0.8 eV off."}}, "run_times": {"this_property": ["Our DFT code, r²SCAN single point, 2 runs (4 atoms): 5 s (108 k-points) and 6 s (486 k-points) on 4 vCPUs (AMD EPYC).", "Our DFT code, r²SCAN single point with band energies, 3 runs (4 atoms): from 5 s (108 k-points, bands at 23 k-points) to 9 s (196 k-points, bands at 4 k-points) on 4 vCPUs, summing to 22 s.", "Our DFT code, HSE06 single point with band energies (4 atoms, 144 k-points, bands at 1 k-point): 10 s on 16 vCPUs (AMD EPYC).", "Our DFT code, r²SCAN DFPT Γ-point phonons, permittivity and Born charges with their ground state (4 atoms, 245 k-points, 600-point k-mesh for the density and further k-points of its own for the field's response): 1.9 min on 4 vCPUs (Intel Xeon).", "pydefect, finite-size charge corrections, 28 runs: 2 to 3 s each on 4 vCPUs (AMD EPYC), summing to 71 s.", "Its runs, timed or not, include those on the perfect crystal, and any on an element, but not those behind its hull of competing phases."]}}